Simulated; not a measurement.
{"formula": "Fr2KMoF6", "space_group": "Fm-3m", "property": "relaxed structure and formation energy", "method": {"name": "r²SCAN+U (U = 2.7 eV on Mo)", "program": "dft", "known_error": "On oxides and halides with a U in our tests, it missed measured formation enthalpies by 0.03 eV per atom and volumes by 1% on average."}, "notes": ["A learned potential took the relaxation's first steps, and DFT finished it. No distortion of lower symmetry was looked for, except any that an order of spins or orbitals brings, so the crystal may be unstable against one.", "The values with spin–orbit coupling rest on a further run, with no atom moved and the spins started along c. All the others leave it out.", "The hull is built from a list of measured and predicted phases of these elements, in the same method. Most of those were relaxed by a learned potential and then loosely by DFT, which in a few left the potential's cell as it was.", "The energies of the metals with a U, and of O₂, F₂ and Cl₂, each have a shift that is fitted to measured formation enthalpies.", "In our tests on fluorides of Cr and Co, the method favoured the metal's higher valence by about 0.2 eV per metal atom, which bears on the energy above the hull.", "The formation energy is relative to bcc Fr (a calculated form, as the solid has never been made), bcc K, Mo's fitted energy and F₂'s fitted energy.", "Our list of phases has no other structure of this formula, so none was compared.", "Nearly all the compounds of Fr from which the hull is built are copies of like elements' compounds, so a missing competing phase is likelier than usual.", "Francium has no stable isotope, so this crystal is radioactive.", "The gap in r²SCAN+U may be too narrow, but a U on Mo or W can also open a gap in a crystal that is really a metal.", "r²SCAN+U can choose the wrong magnetic order, or give one to a crystal that really has none."], "caution": "Some of these results are doubtful; see the notes after them.", "structure": {"cell": {"a": 9.303}, "sites": [["Fr", "8c", 0.25, 0.25, 0.25], ["K", "4a", 0, 0, 0], ["Mo", "4b", 0.5, 0.5, 0.5], ["F", "24e", 0.2773, 0, 0]], "relaxed_in": "r²SCAN+U (U = 2.7 eV on Mo)", "before_relaxation": {"source": "a guess, made by putting other elements into another crystal's structure, with its cell estimated from like compounds, by learned potentials and a fit to DFT's volumes", "space_group": "Fm-3m", "cell": {"a": 9.32}, "sites": [["Fr", "8c", 0.25, 0.25, 0.25], ["K", "4a", 0, 0, 0], ["Mo", "4b", 0.5, 0.5, 0.5], ["F", "24e", 0.2767, 0, 0]]}}, "values": {"formation_energy_eV_per_atom": -3.005, "energy_above_hull_meV_per_atom": 0, "band_gap_eV": 4.15, "gap_is_direct": false, "least_direct_gap_eV": 4.21, "density_g_per_cm3": 5.74, "volume_Å3_per_atom": 20.13, "magnetic_order": "ferromagnetic", "kind_of_order_is_decided_in_this_method": false, "net_moment_μB_per_formula_unit": 3.0, "formation_energy_with_spin_orbit_eV_per_atom": -3.004, "band_gap_with_spin_orbit_eV": 4.11, "dimensions_of_bonding": 3, "is_polar": false, "nearest_neighbours_Å": {"Mo–F": 2.07, "K–F": 2.58, "Fr–F": 3.3}, "neighbours": {"Fr": "12 F at 3.30 Å [FrF₁₂ cuboctahedron]", "K": "6 F at 2.58 Å [KF₆ octahedron]", "Mo": "6 F at 2.07 Å [MoF₆ octahedron]", "F": "1 Mo at 2.07 Å, 1 K at 2.58 Å and 4 Fr at 3.30 Å"}, "lowest_mixture_of_other_formulas": [{"formula": "Fr3MoF6", "space_group": "Fm-3m", "share_of_atoms": 0.667, "formation_energy_eV_per_atom": -2.918, "structure_is_by_analogy": true}, {"formula": "K3MoF6", "space_group": "P2_1/c", "share_of_atoms": 0.333, "formation_energy_eV_per_atom": -3.003, "structure_is_from": "our own calculations"}], "energy_above_that_mixture_meV_per_atom": -58}, "notes_on_the_results": {"notes": ["Another state ties with parallel spins, which are shown by convention.", "The lowest orders that were compared lie within 1 meV per magnetic atom of each other, so in this method the crystal would order only below about 10 K, if at all, unless other pairs of spins couple more strongly.", "The relaxed crystal is itself among the listed phases, one built by analogy with a form of Cs₂KMoF₆.", "The magnetic order is undecided, since the lowest states are too close to rank with confidence.", "The gap depends on the order: in r²SCAN+U and on the same k-points, another state, with opposed spins and no net moment, has a gap that is 0.08 eV wider.", "Occupations of the d shells' natural orbitals, out of 1 for each spin, with U = 2.7 eV on Mo: Mo, majority 0.99 × 3, 0.23 × 2 and minority 0.20 × 2, 0.10 × 3.", "The band gap is indirect, from X to Γ. Both edges of the gap belong to the majority spin. The least direct gap within one spin lies at Γ."]}, "run_times": {"relaxation_and_ground_state": ["The learned potential PET-MAD, first guess at the structure, which DFT may not use (10 atoms): 11 s on 4 vCPUs (AMD EPYC).", "r²SCAN+U single point, 6 runs: from 3 s (10 atoms, 4×4×4 k-mesh, light settings) to 20 s (20 atoms, 32 k-points, spin-polarised, light settings) on 4 vCPUs, summing to 67 s.", "r²SCAN+U single point (20 atoms, 108 k-points, spin-polarised): 21 s on 16 vCPUs (Intel Xeon).", "r²SCAN+U relaxation (10 atoms, 4×4×4 k-mesh, spin-polarised, 4 steps): 23 s on 4 vCPUs (AMD EPYC).", "r²SCAN+U single point with band energies, 3 runs (10 atoms, spin-polarised): from 8 s (3×3×3 k-mesh, bands at 12 k-points) to 19 s (6×6×6 k-mesh, bands at 33 k-points) on 4 vCPUs (AMD EPYC), summing to 41 s.", "r²SCAN+U+SOC single point with band energies (10 atoms, 3×3×3 k-mesh, bands at 12 k-points): 2.5 min on 4 vCPUs (Intel Xeon).", "Together these used 25 vCPU-minutes."]}}